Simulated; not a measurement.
{"material": "amorphous SiO₂/largely crystalline HfO₂ with an oxide layer of 50% Sc and 50% Y", "family": "dipole layers between amorphous silica and largely crystalline hafnia", "design": {"dopant": "Y", "codopant": "Sc", "share": 50}, "added_cations_1e14_per_cm2": {"Sc": 3.63, "Y": 3.63}, "method": "Learned potentials made this structure. NEP89 quenched the two films, and PET-MAD relaxed them, and then, with every mass set to 25 u, melted the middle of the stack at 5000 K, held it at 3200 K for 4.5 ps, cooled it to 1400 K in 9 ps and then to 100 K, and relaxed it. r²SCAN at 500 eV (PAW, Γ point, dipole correction) then relaxed it for up to 12 steps, towards 0.12 eV/Å. Atoms tagged 0 stayed where the potentials put them, and those tagged 2 moved as one body. The undoped stacks' and crystalline oxides' values were calculated beforehand in the DFT code, with the same PAW files. A threshold shift is the vacuum step of a blank, which is the same stack with a layer of HfO₂, less this stack's.", "check_against_measurements": "This method missed its check: for six elements, differences between mean shifts were 0.32 V off, where 0.25 was allowed and predicting no change gives 0.44. That supports a large change's direction, and not its size. The other quantities are unchecked. Measured with Sc alone, in other stacks: −0.05 V for a whole film of its oxide, with fixed charge taken out (Adachi et al., ECS Transactions 11(4), 157, 2007). Measured with Y alone, in other stacks: −0.14 V for 0.1 nm of its oxide, and −0.22 V for 0.7 nm (Zheng et al., IEEE Transactions on Electron Devices, 2022).", "limits": "There is no silicon channel, gate metal or fixed charge, and the layer was put at the interface by hand. The potentials have no explicit long-range electrostatics. PET-MAD's energies favour large dipoles more than r²SCAN's do, so it probably exaggerates differences between layers. The slab's free faces can set its gap. The melt's height is fixed by an assumed volume for each oxide, which the added thickness mostly repeats.", "note": "This is one small glass. Its step scatters from glass to glass by 0.6 to 1.2 V, depending on the layer, so only the mean of many is a prediction. A state's shares are as the DFT code divides it among the atoms, and another division would give other shares.", "zero_of_the_shifts": "The blank only adds HfO₂ to HfO₂, which should shift nothing, yet its vacuum step lies 0.26 ± 0.05 V from that of the stack with no layer, for an unknown cause. So the zero of these shifts is unsure by about that much, and those from the blank were mostly more negative than the measured ones.", "threshold_shift_of_all_cells_V": {"mean": -0.287, "standard_error": 0.081, "cells": 128, "mean_from_the_stack_with_no_layer": -0.023}, "r2SCAN": {"vacuum_step_hafnia_less_silica_eV": -1.875, "slab_gap_eV": 3.852, "highest_filled_state_shares": {"Si": 0.01, "O": 0.94, "Hf": 0.03, "Y": 0.01, "Sc": 0.01}, "lowest_empty_state_shares": {"Si": 0.0, "O": 0.39, "Hf": 0.61, "Y": 0.0, "Sc": 0.0}, "threshold_shift_V": -0.147, "largest_force_left_eV_per_angstrom": 0.075, "dopants": {"Sc": {"effective_coordination_number": 5.44, "oxygen_bond_angstrom": 2.135, "share_of_its_oxygens_on_Si": 0.37, "share_of_its_oxygens_on_Hf": 0.58}, "Y": {"effective_coordination_number": 5.54, "oxygen_bond_angstrom": 2.255, "share_of_its_oxygens_on_Si": 0.37, "share_of_its_oxygens_on_Hf": 0.58}}, "Si_O_Si_bridges": 42, "oxygens_on_one_Si": 12, "O_O_bonds": 0}, "structure_from_the_learned_potentials": {"cell_angstrom": [10.5, 10.5, 29.0], "elements": "Si O Si O Si O Si Si O O O Si O Si O O O Si O O O O Si O Si O O O O Si O O O O O O Si Si Si Si Si O O O O O Si O O O O O O O O O Si O O O Si Si O O O Si O Si O O Si Si O O Hf Hf O O Hf O Hf O O O O Hf Hf O Hf O Hf O O Hf O O O O O Hf O Hf O O O O Hf O O O O Hf O O Hf O O Hf Hf O O Hf O Hf Hf O Hf O O O Hf O O O Hf O O O O O O Hf Hf O O O O O O O Y O O Y O O Sc Sc Sc O O Sc Y Y", "tags": "01010000111111011111110110011001001011101000011110000010000101001101001012122112212112211222111221112121111122121111221112221212122122122212122211111111111111111111", "positions_angstrom": [[3.743, 9.258, 7.308], [10.162, 4.517, 13.559], [0.996, 9.025, 6.466], [5.826, 3.024, 10.963], [5.669, 6.847, 7.474], [3.729, 0.395, 7.521], [1.188, 6.043, 6.147], [9.689, 3.949, 5.916], [0.146, 10.289, 12.392], [2.738, 0.447, 12.884], [1.803, 4.775, 12.131], [8.719, 1.126, 9.365], [3.653, 7.39, 12.369], [1.698, 3.886, 10.803], [6.398, 7.084, 8.899], [1.012, 3.094, 17.885], [9.114, 2.026, 13.644], [1.104, 5.263, 13.498], [0.475, 4.468, 9.85], [9.107, 10.263, 10.157], [7.92, 3.984, 12.257], [1.44, 2.307, 11.22], [3.985, 4.706, 6.268], [3.715, 2.72, 14.082], [2.462, 1.033, 11.346], [5.349, 4.508, 5.343], [6.988, 3.467, 7.176], [8.516, 2.34, 10.418], [8.115, 6.814, 13.97], [10.188, 5.199, 8.581], [9.614, 4.097, 7.543], [3.92, 1.465, 10.846], [8.946, 6.193, 8.866], [3.477, 3.138, 6.507], [3.222, 3.916, 10.197], [4.702, 2.614, 8.589], [8.821, 3.609, 13.556], [9.907, 9.39, 11.277], [4.441, 2.815, 10.16], [4.295, 1.884, 7.204], [7.384, 3.447, 10.844], [2.595, 9.152, 6.159], [4.532, 5.652, 7.519], [8.241, 4.316, 5.21], [0.747, 9.041, 8.077], [5.231, 6.157, 14.43], [4.748, 7.489, 13.565], [0.862, 6.9, 13.37], [5.97, 4.381, 16.42], [8.18, 1.117, 6.172], [0.695, 7.567, 5.8], [9.844, 1.242, 8.181], [0.072, 10.287, 5.978], [0.232, 5.026, 5.329], [2.047, 10.416, 10.239], [2.716, 5.594, 5.743], [6.854, 4.629, 6.025], [5.634, 1.477, 6.392], [7.288, 1.22, 8.583], [7.886, 4.005, 14.836], [9.772, 1.103, 6.53], [2.868, 1.394, 14.363], [5.046, 8.304, 6.971], [3.22, 8.6, 8.701], [7.266, 4.608, 9.733], [7.524, 6.192, 9.695], [6.85, 6.189, 6.535], [1.713, 9.075, 9.391], [0.929, 5.877, 7.758], [10.278, 2.436, 5.732], [7.614, 7.543, 12.598], [7.044, 1.832, 7.087], [9.413, 5.691, 16.228], [2.986, 3.08, 21.777], [10.228, 0.501, 14.28], [1.737, 6.572, 23.363], [5.84, 4.826, 23.787], [9.609, 6.681, 18.522], [5.555, 8.212, 18.27], [0.591, 4.822, 23.79], [1.738, 3.074, 23.363], [4.116, 1.258, 19.941], [8.236, 3.073, 21.778], [6.536, 10.311, 18.428], [8.941, 9.502, 15.012], [9.649, 8.322, 22.259], [6.988, 3.074, 23.364], [4.179, 6.653, 18.043], [2.571, 3.256, 19.399], [0.593, 8.322, 23.784], [4.4, 8.326, 22.259], [5.515, 10.076, 21.974], [6.797, 4.834, 19.988], [7.98, 3.236, 19.71], [3.818, 3.293, 17.845], [0.593, 1.324, 23.786], [8.234, 6.577, 21.777], [1.712, 8.289, 19.708], [3.504, 0.642, 15.668], [2.988, 6.625, 19.668], [3.034, 4.827, 23.735], [7.996, 6.475, 19.679], [0.263, 6.57, 21.974], [4.016, 4.806, 20.097], [9.305, 1.271, 16.459], [1.616, 5.207, 19.08], [7.992, 9.901, 19.734], [9.405, 8.452, 20.217], [0.265, 3.074, 21.973], [2.984, 10.073, 21.776], [9.062, 9.671, 18.01], [9.65, 4.822, 22.26], [1.198, 10.236, 17.94], [6.52, 2.732, 18.419], [10.487, 1.41, 18.143], [8.809, 8.564, 12.136], [8.285, 1.328, 23.735], [1.736, 10.072, 23.361], [7.698, 10.097, 16.447], [8.971, 3.438, 17.93], [1.55, 1.441, 19.733], [9.65, 1.325, 22.26], [5.842, 1.324, 23.789], [6.986, 6.575, 23.362], [0.163, 8.414, 18.47], [3.035, 8.324, 23.734], [2.769, 10.214, 19.654], [3.034, 1.326, 23.729], [6.55, 1.186, 16.072], [8.282, 4.825, 23.732], [4.4, 4.825, 22.26], [9.392, 4.737, 20.082], [8.285, 8.325, 23.735], [8.234, 10.076, 21.778], [10.361, 4.932, 17.827], [5.514, 3.075, 21.975], [2.985, 6.575, 21.777], [5.843, 8.327, 23.786], [6.877, 8.191, 19.843], [0.261, 10.073, 21.974], [6.474, 8.523, 16.481], [4.402, 1.324, 22.258], [6.988, 10.074, 23.364], [5.514, 6.576, 21.972], [1.293, 1.619, 14.715], [3.766, 8.397, 14.557], [1.976, 5.079, 14.837], [1.09, 9.296, 14.663], [9.096, 1.318, 19.83], [4.223, 8.327, 20.153], [10.084, 7.513, 15.039], [0.986, 7.637, 16.862], [6.796, 6.397, 17.976], [3.98, 4.449, 15.232], [0.653, 8.45, 10.57], [3.931, 9.7, 18.0], [5.45, 4.728, 18.396], [7.18, 5.858, 15.607], [7.587, 2.83, 16.45], [7.498, 6.671, 11.227], [6.146, 8.16, 12.973], [2.16, 8.511, 13.055], [4.916, 1.269, 17.621], [2.619, 9.173, 16.224]]}, "structure_after_r2SCAN": {"cell_angstrom": [10.5, 10.5, 29.0], "elements": "Si O Si O Si O Si Si O O O Si O Si O O O Si O O O O Si O Si O O O O Si O O O O O O Si Si Si Si Si O O O O O Si O O O O O O O O O Si O O O Si Si O O O Si O Si O O Si Si O O Hf Hf O O Hf O Hf O O O O Hf Hf O Hf O Hf O O Hf O O O O O Hf O Hf O O O O Hf O O O O Hf O O Hf O O Hf Hf O O Hf O Hf Hf O Hf O O O Hf O O O Hf O O O O O O Hf Hf O O O O O O O Y O O Y O O Sc Sc Sc O O Sc Y Y", "tags": "01010000111111011111110110011001001011101000011110000010000101001101001012122112212112211222111221112121111122121111221112221212122122122212122211111111111111111111", "positions_angstrom": [[3.743, 9.258, 7.308], [10.103, 4.618, 13.458], [0.996, 9.025, 6.466], [5.829, 3.023, 10.951], [5.669, 6.847, 7.474], [3.729, 0.395, 7.521], [1.188, 6.043, 6.147], [9.689, 3.949, 5.916], [0.039, 10.385, 12.238], [2.622, 0.455, 12.772], [1.837, 4.787, 12.124], [8.712, 1.121, 9.341], [3.537, 7.56, 12.048], [1.712, 3.927, 10.774], [6.398, 7.084, 8.899], [0.84, 3.197, 17.575], [9.036, 2.129, 13.442], [1.044, 5.348, 13.407], [0.475, 4.511, 9.858], [9.036, 10.201, 10.044], [7.934, 4.121, 12.08], [1.415, 2.349, 11.135], [3.985, 4.706, 6.268], [3.571, 2.755, 13.868], [2.419, 1.074, 11.251], [5.349, 4.508, 5.343], [6.988, 3.467, 7.176], [8.522, 2.334, 10.394], [7.952, 6.91, 13.83], [10.188, 5.199, 8.581], [9.614, 4.097, 7.543], [3.896, 1.487, 10.817], [8.946, 6.193, 8.866], [3.477, 3.138, 6.507], [3.238, 3.952, 10.181], [4.702, 2.614, 8.589], [8.77, 3.713, 13.393], [9.859, 9.397, 11.179], [4.44, 2.836, 10.15], [4.295, 1.884, 7.204], [7.374, 3.452, 10.746], [2.595, 9.152, 6.159], [4.532, 5.652, 7.519], [8.241, 4.316, 5.21], [0.747, 9.041, 8.077], [5.079, 6.226, 14.078], [4.621, 7.586, 13.265], [0.805, 6.964, 13.19], [5.808, 4.447, 16.13], [8.18, 1.117, 6.172], [0.695, 7.567, 5.8], [9.844, 1.242, 8.181], [0.072, 10.287, 5.978], [0.232, 5.026, 5.329], [2.011, 10.468, 10.14], [2.716, 5.594, 5.743], [6.854, 4.629, 6.025], [5.634, 1.477, 6.392], [7.288, 1.22, 8.583], [7.788, 4.098, 14.63], [9.772, 1.103, 6.53], [2.729, 1.441, 14.198], [5.046, 8.304, 6.971], [3.22, 8.6, 8.701], [7.218, 4.581, 9.607], [7.508, 6.16, 9.644], [6.85, 6.189, 6.535], [1.726, 9.079, 9.368], [0.929, 5.877, 7.758], [10.278, 2.436, 5.732], [7.5, 7.609, 12.443], [7.044, 1.832, 7.087], [9.171, 5.864, 15.99], [2.77, 3.179, 21.435], [10.092, 0.595, 14.125], [1.521, 6.671, 23.022], [5.624, 4.925, 23.445], [9.452, 6.759, 18.273], [5.358, 8.309, 17.968], [0.374, 4.922, 23.448], [1.521, 3.173, 23.022], [3.895, 1.366, 19.616], [8.019, 3.172, 21.436], [6.338, 10.4, 18.098], [8.764, 9.582, 14.723], [9.433, 8.421, 21.917], [6.771, 3.173, 23.022], [3.972, 6.772, 17.69], [2.394, 3.351, 19.069], [0.377, 8.422, 23.442], [4.183, 8.425, 21.917], [5.298, 10.175, 21.632], [6.616, 4.91, 19.654], [7.812, 3.322, 19.369], [3.648, 3.378, 17.529], [0.376, 1.424, 23.444], [8.018, 6.676, 21.435], [1.526, 8.386, 19.396], [3.363, 0.666, 15.474], [2.79, 6.722, 19.325], [2.817, 4.927, 23.394], [7.797, 6.56, 19.348], [0.047, 6.67, 21.632], [3.833, 4.911, 19.76], [9.128, 1.331, 16.17], [1.438, 5.299, 18.768], [7.803, 9.994, 19.388], [9.221, 8.577, 19.891], [0.049, 3.174, 21.631], [2.768, 10.172, 21.434], [8.84, 9.697, 17.662], [9.434, 4.921, 21.918], [0.998, 10.318, 17.645], [6.347, 2.793, 18.104], [10.328, 1.521, 17.836], [8.78, 8.549, 12.03], [8.068, 1.427, 23.393], [1.52, 10.172, 23.019], [7.48, 10.155, 16.119], [8.799, 3.551, 17.594], [1.344, 1.543, 19.414], [9.434, 1.424, 21.918], [5.626, 1.423, 23.447], [6.77, 6.674, 23.02], [-0.028, 8.505, 18.163], [2.818, 8.423, 23.392], [2.552, 10.316, 19.328], [2.818, 1.425, 23.387], [6.363, 1.255, 15.74], [8.065, 4.924, 23.39], [4.183, 4.925, 21.918], [9.208, 4.819, 19.76], [8.069, 8.424, 23.394], [8.018, 10.175, 21.436], [10.203, 5.044, 17.516], [5.297, 3.174, 21.633], [2.768, 6.674, 21.435], [5.626, 8.426, 23.444], [6.696, 8.282, 19.511], [0.045, 10.172, 21.632], [6.249, 8.604, 16.16], [4.186, 1.423, 21.916], [6.772, 10.174, 23.023], [5.297, 6.676, 21.63], [1.167, 1.701, 14.565], [3.635, 8.45, 14.286], [1.848, 5.19, 14.788], [0.943, 9.378, 14.461], [8.911, 1.406, 19.493], [4.044, 8.399, 19.825], [9.922, 7.622, 14.763], [0.82, 7.664, 16.605], [6.606, 6.48, 17.652], [3.883, 4.535, 14.927], [0.678, 8.475, 10.571], [3.744, 9.784, 17.722], [5.265, 4.79, 18.093], [7.062, 5.953, 15.42], [7.404, 2.884, 16.161], [7.449, 6.633, 11.166], [6.037, 8.275, 12.722], [2.027, 8.611, 12.8], [4.722, 1.343, 17.291], [2.485, 9.151, 15.967]]}, "run_times": ["melt and quench of 2 cells with the learned potential PET-MAD, 64 runs (164 atoms): 2,066 to 5,312 s each on 4 vCPUs (AMD EPYC, Intel Xeon).", "r²SCAN relaxation, 128 runs (164 atoms): 88 to 698 s each on 16 vCPUs (AMD EPYC, Intel Xeon).", "HSE06 single point, 4 runs (164 atoms): 453 to 908 s each on 16 vCPUs (AMD EPYC, Intel Xeon)."]}